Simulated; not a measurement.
{"formula": "WO3", "space_group": "P6_3/mcm", "property": "electric field gradients and quadrupole couplings", "method": {"name": "r²SCAN", "program": "dft", "known_error": "In our tests on 74 crystals, 83 quadrupole couplings of various elements lay typically 10% from the measured ones, and within 25% four times in five, though small ones can be far off."}, "notes": ["The gradients are for atoms at rest. Vzz is the tensor's principal value of largest size. A coupling is the size of eQVzz/h, for the isotope's tabulated quadrupole moment Q (Stone, IAEA, INDC(NDS)-0833, 2021). A site's number counts its element's sites in the structure's order.", "Spin–orbit coupling is left out, which can move the gradients at and beside W. In our tests it moved some heavy elements' by next to nothing, and Bi's in Bi₂Se₃ by over half.", "We haven't compared a gradient at W with measurement, so the known error doesn't cover it.", "The remaining notes are on the crystal's structure and ground state.", "The gap in r²SCAN is typically 20 to 30% too narrow, by our tests."], "caution": "The crystal's structure or ground state is in some doubt; see the notes after the results.", "values": {"sites": {"W": {"Vzz_1e21_V_per_m2": 22.0, "asymmetry": 0.13}, "O1": {"Vzz_1e21_V_per_m2": 5.47, "asymmetry": 0.05, "Vzz_axis": "at 16° to its shortest bond (to W)", "isotope": "17O", "quadrupole_coupling_size_MHz": 3.38, "highest_NQR_line_MHz": 1.01}, "O2": {"Vzz_1e21_V_per_m2": 2.78, "asymmetry": 0.05, "Vzz_axis": "at right angles to c", "isotope": "17O", "quadrupole_coupling_size_MHz": 1.72, "highest_NQR_line_MHz": 0.516}}}, "structure": {"cell": {"a": 7.453, "c": 7.498}, "sites": [["W", "6g", 0.464, 0, 0.25], ["O", "6f", 0.5, 0, 0], ["O", "12j", 0.2076, 0.7841, 0.25]], "relaxed_in": "r²SCAN", "starting_structure": "a calculated one from the Materials Project"}, "ground_state": {"method": "r²SCAN", "program": "dft", "energy_above_hull_meV_per_atom": 15, "magnetic_order": "none"}, "notes_on_the_results": {"notes": ["By Löwdin's projections, O1's p orbital along the axis of Vzz holds 1.55 electrons, and the two across it 1.68 each on average; O2's p orbital along the axis of Vzz holds 1.57 electrons, and the two across it 1.63 each on average. These counts move charge from anions to cations, so they compare only between sites with like neighbours, and to about 0.03 electron. In our tests an imbalance of under 0.2 electron followed the gradient poorly.", "The remaining notes are on the crystal's structure and ground state.", "The crystal lies 15 meV per atom above another structure of this formula, a measured one (COD 2106293) in space group P-1."]}, "run_times": {"this_property": ["r²SCAN single point with electric field gradients (24 atoms, 5×5×5 k-mesh): 11 s on 4 vCPUs (AMD EPYC).", "r²SCAN single point (24 atoms, 5×5×5 k-mesh): 16 s on 4 vCPUs (AMD EPYC).", "Together these used 1.8 vCPU-minutes."]}}